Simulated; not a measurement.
{"formula": "K2CaSn2S4", "space_group": "C2/m", "property": "orbital make-up of the electronic states", "method": {"name": "r²SCAN+rVV10, with Löwdin's projections of the states", "program": "our DFT code", "known_error": "In our tests on 61 crystals, our DFT code and VASP agreed within 0.05 eV on a centre and 1 point on a share nine times in ten, but another choice of orbitals often changes a share by 10 to 60% of itself, and typically moves a centre by 0.1 eV, or by 0.3 for an early metal's d and 0.7 for a metal's p."}, "notes": ["Our DFT code projects the states on free atoms' orbitals, made orthogonal by Löwdin's method, and our own script averages over energy, so counts and shares are approximate.", "A shell's centre is the mean energy of the middle 80% of its filled states, over all its element's atoms, and its marks are the means around their 10% and 90% points. Its count includes its share of the bonds, so a formally empty shell has one too.", "Energies are from the valence-band top, and states are counted down to −17 eV. A shell may have gaps between its marks, so its centre is a mean and needn't be a level. Weight in a distant band can pull a mark far out, and the centre too.", "The shares of the highest filled and the lowest empty state are means over any states that are degenerate with them. Those within 0.3 eV can differ, since a flatter band nearby can outweigh that state.", "The rest of the states lies in shells that aren't named, such as most elements' outer s, or in no orbital, as between the atoms. Most metals' empty p shells aren't projected on, so their neighbours' counts and shares take in part of that weight.", "The empty d shell of Ca is projected on for the shares, and not for the counts.", "The d shell of Ca is wide enough to take in part of the neighbours' states, so its weight in the filled states can be too high.", "These states are calculated without spin–orbit coupling, which would split Sn 5p.", "The remaining notes are on the crystal's structure and ground state.", "The gap in r²SCAN+rVV10 is typically 20 to 30% too narrow, by our tests."], "structure": {"cell": {"a": 16.222, "b": 4.045, "c": 9.95, "beta": 125.04}, "sites": [["K", "4i", 0.1192, 0, 0.779], ["Ca", "2a", 0, 0, 0], ["Sn", "4i", 0.2881, 0, 0.6518], ["S", "4i", 0.2116, 0, 0.1709], ["S", "4i", 0.4711, 0, 0.7773]], "relaxed_in": "r²SCAN+rVV10", "starting_structure": "a calculated one from the Alexandria database"}, "values": {"filled_shells": {"K 3p": {"electrons_per_atom": 6.0, "centre_eV": -14.43, "lower_mark_eV": -14.5, "upper_mark_eV": -14.2}, "Sn 5s": {"electrons_per_atom": 1.6, "centre_eV": -6.28, "lower_mark_eV": -10.9, "upper_mark_eV": -0.9}, "Sn 5p": {"electrons_per_atom": 2.0, "centre_eV": null, "lower_mark_eV": null, "upper_mark_eV": -1.4}, "S 3p": {"electrons_per_atom": 5.0, "centre_eV": -2.63, "lower_mark_eV": -4.6, "upper_mark_eV": -1.5}}, "shares_within_0.3_eV_of_the_valence_band_top_percent": {"S 3p": 50, "Sn 5s": 29, "Sn 5p": 13, "Ca 3d": 2, "the rest": 6}, "shares_within_0.3_eV_of_the_conduction_band_bottom_percent": {"Sn 5p": 50, "S 3p": 13, "Sn 5s": 10, "Ca 3d": 1, "the rest": 26}, "shares_of_the_highest_filled_state_percent": {"S 3p": 52, "Sn 5s": 28, "Sn 5p": 15, "Ca 3d": 1, "the rest": 4}, "shares_of_the_lowest_empty_state_percent": {"Sn 5p": 49, "S 3p": 8, "Sn 5s": 8, "the rest": 35}}, "ground_state": {"method": "r²SCAN+rVV10", "program": "our DFT code", "energy_above_hull_meV_per_atom": 48, "magnetic_order": "none"}, "notes_on_the_results": {"notes": ["Part of Sn 5p lies far down, among the s bands, which pull its lower mark down to −12.0 eV, and can pull its centre too, which comes out at −4.28 eV, so neither is given as a value.", "The highest energy at which K 3p holds most of the states is −14.27 eV, and the next band begins 0.75 eV above that."]}, "run_times": {"this_property": ["Our DFT code, r²SCAN+rVV10 single point with density of states, 2 runs (9 atoms, 7×7×7 k-mesh, 15×15×15 k-mesh for the density of states): 65 to 94 s each on 16 vCPUs (Intel Xeon).", "Of these, the runs added for the analysis of the shells (methods run: r²SCAN+rVV10) used 25 vCPU-minutes.", "Of these, the runs added for the analysis of the band edges (methods run: r²SCAN+rVV10) used 17 vCPU-minutes.", "A calculation may also rest on runs that weren't added for it."]}}